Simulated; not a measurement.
{"formula": "MgZnTeSe", "space_group": "R3m", "property": "vacancy", "of": {"defect": "Se vacancy", "charge": 0}, "method": {"name": "r²SCAN+rVV10 supercell, relaxed in a fixed cell", "program": "dft", "known_error": "In 25 pure metals the vacancy's energy was 0.3 eV from the measured one on average and up to 1.1 eV off, and five vacancies other than O's in compounds with a gap were 0.2 to 1.1 eV too low; no alloy or metallic compound was checked, and of magnetic compounds only two oxides, whose O vacancies were 0.3 and 0.9 eV too high."}, "notes": ["It is in a supercell of 64 atoms that repeats every 12.0 Å.", "In the compound the chemical potential of Se is at most its element's, and wherever it is lower, the vacancy costs less by as much.", "Only the neutral defect was calculated, though in a crystal with a gap a charged one may cost less.", "The values leave out spin–orbit coupling.", "The remaining notes are on the crystal's structure and ground state.", "The gap in r²SCAN+rVV10 is typically 20 to 30% too narrow, by our tests.", "With spin–orbit coupling a gap in r²SCAN+rVV10 is usually too narrow, so it needn't be nearer the real one than the gap without."], "structure": {"cell": {"a": 4.263, "c": 20.817}, "sites": [["Mg", "3a", 0, 0, 0], ["Zn", "3a", 0, 0, 0.4881], ["Te", "3a", 0, 0, 0.8654], ["Se", "3a", 0, 0, 0.37]], "relaxed_in": "r²SCAN+rVV10", "starting_structure": "a calculated one, made by putting other elements into a structure from the Materials Project or the Crystallography Open Database and relaxing it with the learned potential PET-OMat"}, "values": {"formation_energy_with_its_atom_put_in_its_element_eV": 4.15, "the_same_with_no_atom_moved_eV": 4.75, "element_as": "trigonal Se (space group P3_121)", "change_of_net_moment_muB": 0.0}, "ground_state": {"method": "r²SCAN+rVV10", "program": "dft", "energy_above_hull_meV_per_atom": 38, "magnetic_order": "none"}, "notes_on_the_results": {"notes": ["Relaxing moves the nearest atoms: 1 Zn by 0.78 Å inwards; 3 Mg by 0.20 Å inwards. The distances that shorten by 0.4 Å or more, to under 3.6 Å, are 3 Mg–Zn from 4.05 to 3.24 Å.", "The crystal's gap in r²SCAN+rVV10 is 2.17 eV, and the vacancy leaves no level deep in it, and no free electrons or holes. Its filled levels lie in the valence band or near it, so any electrons that it frees lie that low, which doesn't rule out a deep donor.", "A learned potential (PET-OMat) gave DFT its first guess, and found no other low minimum by pushing the atoms around this vacancy. From the undistorted crystal, DFT reached the same energy."]}, "run_times": {"this_property": ["The learned potential PET-OMat, relaxations of a supercell with a vacancy (63 atoms, 1 defect position): 30 s on 16 vCPUs (AMD EPYC).", "r²SCAN+rVV10 relaxation in a fixed cell, 2 runs (4 k-points): 26 s (64 atoms, 4 steps) and 32 s (63 atoms, 5 steps) on 16 vCPUs (Intel Xeon).", "r²SCAN+rVV10 relaxation in a fixed cell (63 atoms, 4 k-points, 8 steps): 54 s on 4 vCPUs (Intel Xeon 6975P-C).", "r²SCAN+rVV10 single point, 3 runs (63 atoms): from 36 s (4 k-points, spin-polarised) to 1.8 min (3×3×3 k-mesh) on 16 vCPUs (Intel Xeon), summing to 3.0 min.", "r²SCAN+rVV10 single point, 4 runs: from 12 s (4 atoms, 432 k-points) to 2.8 min (63 atoms, 4 k-points, spin-polarised) on 4 vCPUs, summing to 4.9 min.", "Together these used 94 vCPU-minutes.", "Its runs, timed or not, include those on the perfect crystal, but not any shared ones behind its element's energy."]}}